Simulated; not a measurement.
{"formula": "HfTi3O8", "space_group": "P-1", "property": "lattice thermal conductivity", "of": {"temperature_K": 300}, "method": {"name": "the phonons' Boltzmann equation with three-phonon, four-phonon and isotope scattering, and wave-like tunnelling between branches, on forces from r²SCAN", "program": "The DFT code, phono3py 4.13 and FourPhonon 1.3, with our own scripts for the force constants", "known_error": "In our test of r²SCAN near 300 K on 44 crystals that are bonded in three dimensions, it lay typically 13% above single crystals' measured values and 50% above polycrystals', and one in ten was off by a factor of 2."}, "notes": ["The conductivity is the ordered model's. Scattering by disorder is left out, so the disordered alloy's may be several times lower, above all where it mixes unlike masses.", "The conductivity is a mean over directions, for the perfect lattice as it is at 0 K, whether or not that survives to this temperature.", "The force constants were fitted to the forces in 142 randomly displaced supercells, with Born charges found by perturbation theory with r²SCAN.", "The strongest bonds set the cubic forces' share, which says little of a loosely held atom.", "The carriers' medians are weighted by the heat that each mode carries, and that of the free path needn't be the product of the other two. These medians follow whichever modes still carry the heat, so more scattering can raise them.", "Branches are counted from the lowest at each wavevector.", "The phonons' mesh has 315 wavevectors, and a listed mode's share of the heat is that of all its equivalent wavevectors together. The modes nearest Γ also stand for the longer waves that the mesh misses, so their shares, and those of the lowest frequencies, depend on the mesh.", "Tunnelling between branches is in the conductivity, and is left out of the shares of the heat and of the medians. Tunnelling isn't calculated again for any figure in grains, with one isotope or without four-phonon scattering.", "The grains' walls are taken to scatter every phonon.", "Wavevectors q are in the reciprocal axes of the conventional cell.", "The values leave out spin–orbit coupling.", "The remaining notes are on the crystal's structure and ground state.", "The gap in r²SCAN is typically 20 to 30% too narrow, by our tests."], "structure": {"cell": {"a": 4.891, "b": 5.16, "c": 9.853, "alpha": 91.16, "beta": 90.99, "gamma": 99.23}, "sites": [["Hf", "2i", 0.2148, 0.2923, 0.228], ["Ti", "2i", 0.2172, 0.2761, 0.7245], ["Ti", "2i", 0.2349, 0.7904, 0.5234], ["Ti", "2i", 0.2372, 0.7901, 0.0265], ["O", "2i", 0.0377, 0.0412, 0.3764], ["O", "2i", 0.0461, 0.0427, 0.8702], ["O", "2i", 0.0598, 0.5562, 0.3781], ["O", "2i", 0.0687, 0.5327, 0.881], ["O", "2i", 0.4231, 0.6312, 0.6524], ["O", "2i", 0.4411, 0.1368, 0.5934], ["O", "2i", 0.4409, 0.6567, 0.1605], ["O", "2i", 0.4441, 0.1448, 0.0863]], "relaxed_in": "r²SCAN", "starting_structure": "an ordered model of a disordered alloy, made by putting other elements into a structure from the Materials Project or the Crystallography Open Database and relaxing it with the learned potential PET-OMat"}, "values": {"conductivity_W_per_m_K": 3.8, "conductivity_by_axis_W_per_m_K": {"a": 3.9, "b": 3.7, "c": 3.9}, "principal_conductivities_W_per_m_K": [3.5, 3.9, 4.1], "isotopically_pure_conductivity_W_per_m_K": 3.8, "conductivity_in_100_nm_grains_W_per_m_K": 3.3, "lattice_thermal_diffusivity_mm2_per_s": 1.3, "isochoric_heat_capacity_MJ_per_m3_K": 2.96, "heat_carriers": {"median_free_path_nm": 12, "median_speed_km_per_s": 3.3, "median_lifetime_ps": 3.6, "percent_of_heat_capacity_that_carries_half_the_heat": 0.99}, "frequency_below_which_heat_is_carried_cm-1": {"50%": 79, "90%": 342}, "percent_of_heat_by_frequency_cm-1": {"0 to 50": 23, "50 to 100": 39, "100 to 150": 13, "150 to 200": 6, "200 to 250": 4, "250 to 300": 3, "300 to 350": 3, "350 to 400": 2, "400 to 450": 2, "450 to 500": 1, "over 500": 4}, "percent_of_heat_by_branch": {"1": 16, "2": 28, "3": 16, "4": 6, "5": 5, "6": 1, "7 to 72": 27}, "modes_that_carry_the_most_heat": [{"branch": 3, "at": "q = (0, 0, 1/5)", "equivalent_wavevectors": 2, "frequency_cm-1": 52, "speed_km_per_s": 7.4, "lifetime_ps": 11, "percent_of_heat": 3.3}, {"branch": 3, "at": "q = (1/9, 0, 0)", "equivalent_wavevectors": 2, "frequency_cm-1": 58, "speed_km_per_s": 7.3, "lifetime_ps": 7.8, "percent_of_heat": 2.7}, {"branch": 2, "at": "q = (0, 1/7, 0)", "equivalent_wavevectors": 2, "frequency_cm-1": 33, "speed_km_per_s": 4.8, "lifetime_ps": 14, "percent_of_heat": 2.6}, {"branch": 2, "at": "q = (0, 0, 1/5)", "equivalent_wavevectors": 2, "frequency_cm-1": 28, "speed_km_per_s": 4.5, "lifetime_ps": 18, "percent_of_heat": 1.9}, {"branch": 1, "at": "q = (0, 0, 1/5)", "equivalent_wavevectors": 2, "frequency_cm-1": 20, "speed_km_per_s": 3.9, "lifetime_ps": 23, "percent_of_heat": 1.9}, {"branch": 2, "at": "q = (1/9, 0, −1/5)", "equivalent_wavevectors": 2, "frequency_cm-1": 42, "speed_km_per_s": 4.3, "lifetime_ps": 18, "percent_of_heat": 1.8}, {"branch": 2, "at": "q = (1/9, 0, 0)", "equivalent_wavevectors": 2, "frequency_cm-1": 32, "speed_km_per_s": 4.5, "lifetime_ps": 14, "percent_of_heat": 1.8}, {"branch": 2, "at": "q = (0, 1/7, −1/5)", "equivalent_wavevectors": 2, "frequency_cm-1": 47, "speed_km_per_s": 4.1, "lifetime_ps": 16, "percent_of_heat": 1.7}], "heat_capacity_weighted_anharmonic_linewidth_percent_of_frequency": 3.0, "cubic_forces_at_classical_thermal_displacements_percent_of_harmonic": 12, "four_phonon_percent_of_heat_carrying_phonons_scattering": 10, "tunnelling_percent_of_conductivity": 23}, "ground_state": {"method": "r²SCAN", "program": "dft", "energy_above_hull_meV_per_atom": 50, "magnetic_order": "none"}, "notes_on_the_results": {"notes": ["The direction of the lowest principal value lies 37° from b.", "The conductivity would be 10% higher without four-phonon scattering, and 1% lower in the relaxation-time approximation.", "Our own correction for the longest sound waves, which phono3py's mesh samples poorly, gives 11% of the conductivity.", "A separate calculation of its harmonic spectrum, by frozen waves, found no imaginary mode at its own wavevectors."]}, "run_times": {"this_property": ["Drawing of randomly displaced supercells: 7 s on 4 vCPUs (Intel Xeon).", "r²SCAN single point, 130 runs: from 8 s (72 atoms, 6 k-points) to 36 s (120 atoms, 2×2×2 k-mesh) on 16 vCPUs (AMD EPYC), summing to 43 min.", "r²SCAN single point, 16 runs (72 atoms, 4 k-points): 21 to 26 s each on 4 vCPUs (AMD EPYC), summing to 6.5 min.", "r²SCAN DFPT permittivity and Born charges with their ground state (24 atoms, 64 k-points, 64-point k-mesh for the density and further k-points of its own for the field's response): 26 s on 16 vCPUs (AMD EPYC).", "phono3py and FourPhonon, phonon Boltzmann transport with three-phonon scattering and randomly sampled four-phonon processes, after a fit of force constants to given forces (24 atoms, 315 three-phonon q-points): 39 min on 16 vCPUs (AMD EPYC).", "Together these used 22 vCPU-hours."]}}